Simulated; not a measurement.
{"material": "amorphous Al₀.₅Si₀.₅O₀.₃₉N₀.₉₁ on GaN", "family": "amorphous insulators on GaN and silicon carbide", "design": {"channel": "GaN", "host": "Si", "guest": "Al", "share": 0.5, "nitrogen": 0.7}, "what": "one periodic stack of amorphous Al₀.₅Si₀.₅O₀.₃₉N₀.₉₁ and GaN(0001), with two interfaces", "formula": "Al31Ga120H18N181O26Si31", "method": "Quenched from the melt with the learned potential PET-MAD, and partly relaxed in r²SCAN with the channel's inner planes held. The barriers use this stack's line-up, HSE06 edges for the channel, and dielectric-dependent PBE0 edges for the vibrating glass. The channel is two mirrored halves, whose backs are capped with hydrogen and face each other across a gap.", "check_against_measurements": {"summary": "Barriers for holes were compared with 18 photoemission values from three groups, mostly of simple oxides on GaN. A change of insulator within one group's values was 0.63 eV off, against 1.03 eV for predicting no change, but among the metal oxides alone it was hardly better than predicting no change. Barriers for electrons failed the same check (1.6 eV off, no better than no change), and oxynitrides, the interface's own dipole and the other properties are unchecked.", "properties": {"barrier for holes": {"bar": "missed, with an error in a change of 0.63 eV, where 0.5 was allowed and predicting no change gives 1.03", "least_change_taken_as_resolved": "0.65 eV"}}, "failed": {"barrier for electrons": "an error in a change of 1.63 eV, against a bar of 0.50 and 1.60 for predicting no change"}}, "known_limit": "Against 12 measured cases on GaN and SiC, ten of this method's conduction edges were within about 0.8 eV, as often high as low. MgO's was about 3 eV too low, and that of an oxide of Al and Ti 1.5 eV too high. So a change in the barrier for electrons between insulators was no better than predicting none.", "caveats": ["By our own rule, a cell is partly crystallised if its cations' strongest Bragg peak is over half a perfect crystal's. Glassy ones have 0.15 to 0.4 of it, and some lie between.", "The hybrid's gaps of these glasses can miss those of real films by about 2 eV either way. Silica's is 9.9 eV against a measured 8.9 (Afanas'ev and Stesmans, 2000), and MgO's barriers on GaN are 2.3 eV for holes and 0.1 for electrons, against a measured 1.2 and 2.8 (Supardan and colleagues, 2019)."], "against_photoemission": "This very pair wasn't compared. In the check's Si₃N₄ on GaN, the barrier for holes is 0.53 eV above one group's measured value. Nitrogen moves the valence edge, and this design may miss by another amount.", "quench_ps": 13.8, "partly_crystallised": false, "strongest_bragg_peak_of_the_cations": 0.208, "barriers_ev": {"electrons": 3.061, "holes": -1.303}, "r2scan_gap_at_one_k_point_ev": 0.13, "largest_force_left_ev_angstrom": 0.092, "structure_from_learned_potential": {"lattice_angstrom": [[9.567, 5.524, 0.0], [-9.567, 5.524, 0.0], [0.0, 0.0, 47.901]], "sites_fractional": [["Ga", 0.0015, 0.4911, 0.5902], ["Ga", 0.1684, 0.8273, 0.5842], ["Ga", 0.0049, 0.0003, 0.5872], ["Ga", 0.1712, 0.3277, 0.5832], ["Ga", 0.3426, 0.6714, 0.5883], ["Ga", 0.333, 0.1649, 0.5834], ["Ga", 0.5041, 0.5009, 0.5895], ["Ga", 0.6769, 0.8448, 0.5873], ["Ga", 0.4944, 0.9952, 0.584], ["Ga", 0.664, 0.3345, 0.5871], ["Ga", 0.8358, 0.6671, 0.5797], ["Ga", 0.8358, 0.1663, 0.5803], ["N", 0.1679, 0.6555, 0.5734], ["N", 0.3314, 0.9956, 0.5704], ["N", 0.1663, 0.1616, 0.5703], ["N", 0.3383, 0.5024, 0.5743], ["N", 0.5057, 0.8333, 0.5722], ["N", 0.5027, 0.3368, 0.572], ["N", 0.6705, 0.6727, 0.5736], ["N", 0.8414, 0.0025, 0.5713], ["N", 0.6669, 0.167, 0.5733], ["N", 0.8373, 0.4986, 0.5743], ["N", 0.0031, 0.833, 0.5724], ["N", 0.0039, 0.3323, 0.5717], ["Ga", 0.1671, 0.6639, 0.5323], ["Ga", 0.3329, 0.9996, 0.5305], ["Ga", 0.1663, 0.1656, 0.5305], ["Ga", 0.3351, 0.5015, 0.5324], ["Ga", 0.5003, 0.8326, 0.5315], ["Ga", 0.5002, 0.3345, 0.5317], ["Ga", 0.665, 0.6671, 0.5316], ["Ga", 0.8345, 0.9989, 0.5307], ["Ga", 0.6655, 0.1667, 0.5311], ["Ga", 0.8344, 0.4982, 0.5316], ["Ga", 0.002, 0.8353, 0.5308], ["Ga", 0.0018, 0.3348, 0.5308], ["N", 0.0, 0.5, 0.5182], ["N", 0.1667, 0.8333, 0.5182], ["N", 0.0, 0.0, 0.5182], ["N", 0.1667, 0.3333, 0.5182], ["N", 0.3333, 0.6667, 0.5182], ["N", 0.3333, 0.1667, 0.5182], ["N", 0.5, 0.5, 0.5182], ["N", 0.6667, 0.8333, 0.5182], ["N", 0.5, 0.0, 0.5182], ["N", 0.6667, 0.3333, 0.5182], ["N", 0.8333, 0.6667, 0.5182], ["N", 0.8333, 0.1667, 0.5182], ["Ga", 0.0, 0.5, 0.4773], ["Ga", 0.1667, 0.8333, 0.4773], ["Ga", 0.0, 0.0, 0.4773], ["Ga", 0.1667, 0.3333, 0.4773], ["Ga", 0.3333, 0.6667, 0.4773], ["Ga", 0.3333, 0.1667, 0.4773], ["Ga", 0.5, 0.5, 0.4773], ["Ga", 0.6667, 0.8333, 0.4773], ["Ga", 0.5, 0.0, 0.4773], ["Ga", 0.6667, 0.3333, 0.4773], ["Ga", 0.8333, 0.6667, 0.4773], ["Ga", 0.8333, 0.1667, 0.4773], ["N", 0.1667, 0.6667, 0.4639], ["N", 0.3333, 1.0, 0.4639], ["N", 0.1667, 0.1667, 0.4639], ["N", 0.3333, 0.5, 0.4639], ["N", 0.5, 0.8333, 0.4639], ["N", 0.5, 0.3333, 0.4639], ["N", 0.6667, 0.6667, 0.4639], ["N", 0.8333, 1.0, 0.4639], ["N", 0.6667, 0.1667, 0.4639], ["N", 0.8333, 0.5, 0.4639], ["N", 0.0, 0.8333, 0.4639], ["N", 1.0, 0.3333, 0.4639], ["Ga", 0.1667, 0.6667, 0.4231], ["Ga", 0.3333, 1.0, 0.4231], ["Ga", 0.1667, 0.1667, 0.4231], ["Ga", 0.3333, 0.5, 0.4231], ["Ga", 0.5, 0.8333, 0.4231], ["Ga", 0.5, 0.3333, 0.4231], ["Ga", 0.6667, 0.6667, 0.4231], ["Ga", 0.8333, 1.0, 0.4231], ["Ga", 0.6667, 0.1667, 0.4231], ["Ga", 0.8333, 0.5, 0.4231], ["Ga", 0.0, 0.8333, 0.4231], ["Ga", 1.0, 0.3333, 0.4231], ["N", 0.0, 0.5, 0.4097], ["N", 0.1667, 0.8333, 0.4097], ["N", 0.0, 0.0, 0.4097], ["N", 0.1667, 0.3333, 0.4097], ["N", 0.3333, 0.6667, 0.4097], ["N", 0.3333, 0.1667, 0.4097], ["N", 0.5, 0.5, 0.4097], ["N", 0.6667, 0.8333, 0.4097], ["N", 0.5, 0.0, 0.4097], ["N", 0.6667, 0.3333, 0.4097], ["N", 0.8333, 0.6667, 0.4097], ["N", 0.8333, 0.1667, 0.4097], ["Ga", 0.0, 0.5, 0.3689], ["Ga", 0.1667, 0.8333, 0.3689], ["Ga", 0.0, 0.0, 0.3689], ["Ga", 0.1667, 0.3333, 0.3689], ["Ga", 0.3333, 0.6667, 0.3689], ["Ga", 0.3333, 0.1667, 0.3689], ["Ga", 0.5, 0.5, 0.3689], ["Ga", 0.6667, 0.8333, 0.3689], ["Ga", 0.5, 0.0, 0.3689], ["Ga", 0.6667, 0.3333, 0.3689], ["Ga", 0.8333, 0.6667, 0.3689], ["Ga", 0.8333, 0.1667, 0.3689], ["N", 0.1667, 0.6667, 0.3555], ["N", 0.3333, 1.0, 0.3555], ["N", 0.1667, 0.1667, 0.3555], ["N", 0.3333, 0.5, 0.3555], ["N", 0.5, 0.8333, 0.3555], ["N", 0.5, 0.3333, 0.3555], ["N", 0.6667, 0.6667, 0.3555], ["N", 0.8333, 1.0, 0.3555], ["N", 0.6667, 0.1667, 0.3555], ["N", 0.8333, 0.5, 0.3555], ["N", 0.0, 0.8333, 0.3555], ["N", 1.0, 0.3333, 0.3555], ["H", 0.3333, 1.0, 0.3342], ["H", 0.1667, 0.1667, 0.3342], ["H", 0.3333, 0.5, 0.3342], ["H", 0.5, 0.8333, 0.3342], ["H", 0.6667, 0.6667, 0.3342], ["H", 0.6667, 0.1667, 0.3342], ["H", 0.8333, 0.5, 0.3342], ["H", 0.0, 0.8333, 0.3342], ["H", 1.0, 0.3333, 0.3342], ["Ga", 0.0088, 0.5057, 0.0001], ["Ga", 0.1755, 0.8362, 0.9991], ["Ga", 0.0039, 0.0003, 0.0052], ["Ga", 0.1698, 0.3384, 0.0007], ["Ga", 0.3383, 0.6698, 0.0009], ["Ga", 0.3344, 0.1677, 0.9968], ["Ga", 0.5025, 0.4991, 0.0001], ["Ga", 0.6748, 0.8395, 0.0001], ["Ga", 0.5078, 0.0066, 0.9987], ["Ga", 0.6767, 0.3371, 0.0018], ["Ga", 0.8428, 0.6663, 0.9995], ["Ga", 0.8399, 0.1715, 0.0001], ["N", 0.1725, 0.6697, 0.0141], ["N", 0.3402, 0.0068, 0.0122], ["N", 0.1745, 0.1725, 0.0138], ["N", 0.3387, 0.5025, 0.0138], ["N", 0.5058, 0.8373, 0.0129], ["N", 0.5039, 0.3321, 0.0115], ["N", 0.6724, 0.6687, 0.0122], ["N", 0.8359, 0.004, 0.0146], ["N", 0.6729, 0.1701, 0.014], ["N", 0.8413, 0.5021, 0.0142], ["N", 0.0061, 0.8319, 0.0136], ["N", 0.004, 0.3375, 0.0137], ["Ga", 0.1672, 0.667, 0.0545], ["Ga", 0.3344, 0.0012, 0.0535], ["Ga", 0.1693, 0.1686, 0.0546], ["Ga", 0.3339, 0.5005, 0.0545], ["Ga", 0.5007, 0.8342, 0.054], ["Ga", 0.4997, 0.3323, 0.0537], ["Ga", 0.6677, 0.6671, 0.0539], ["Ga", 0.8325, 0.0006, 0.0551], ["Ga", 0.6672, 0.1664, 0.0545], ["Ga", 0.8348, 0.5005, 0.0547], ["Ga", 0.0009, 0.8318, 0.0546], ["Ga", 0.0002, 0.3338, 0.0544], ["N", 0.0, 0.5, 0.0676], ["N", 0.1667, 0.8333, 0.0676], ["N", 0.0, 0.0, 0.0676], ["N", 0.1667, 0.3333, 0.0676], ["N", 0.3333, 0.6667, 0.0676], ["N", 0.3333, 0.1667, 0.0676], ["N", 0.5, 0.5, 0.0676], ["N", 0.6667, 0.8333, 0.0676], ["N", 0.5, 0.0, 0.0676], ["N", 0.6667, 0.3333, 0.0676], ["N", 0.8333, 0.6667, 0.0676], ["N", 0.8333, 0.1667, 0.0676], ["Ga", 0.0, 0.5, 0.1084], ["Ga", 0.1667, 0.8333, 0.1084], ["Ga", 0.0, 0.0, 0.1084], ["Ga", 0.1667, 0.3333, 0.1084], ["Ga", 0.3333, 0.6667, 0.1084], ["Ga", 0.3333, 0.1667, 0.1084], ["Ga", 0.5, 0.5, 0.1084], ["Ga", 0.6667, 0.8333, 0.1084], ["Ga", 0.5, 0.0, 0.1084], ["Ga", 0.6667, 0.3333, 0.1084], ["Ga", 0.8333, 0.6667, 0.1084], ["Ga", 0.8333, 0.1667, 0.1084], ["N", 0.1667, 0.6667, 0.1218], ["N", 0.3333, 1.0, 0.1218], ["N", 0.1667, 0.1667, 0.1218], ["N", 0.3333, 0.5, 0.1218], ["N", 0.5, 0.8333, 0.1218], ["N", 0.5, 0.3333, 0.1218], ["N", 0.6667, 0.6667, 0.1218], ["N", 0.8333, 1.0, 0.1218], ["N", 0.6667, 0.1667, 0.1218], ["N", 0.8333, 0.5, 0.1218], ["N", 0.0, 0.8333, 0.1218], ["N", 1.0, 0.3333, 0.1218], ["Ga", 0.1667, 0.6667, 0.1627], ["Ga", 0.3333, 1.0, 0.1627], ["Ga", 0.1667, 0.1667, 0.1627], ["Ga", 0.3333, 0.5, 0.1627], ["Ga", 0.5, 0.8333, 0.1627], ["Ga", 0.5, 0.3333, 0.1627], ["Ga", 0.6667, 0.6667, 0.1627], ["Ga", 0.8333, 1.0, 0.1627], ["Ga", 0.6667, 0.1667, 0.1627], ["Ga", 0.8333, 0.5, 0.1627], ["Ga", 0.0, 0.8333, 0.1627], ["Ga", 1.0, 0.3333, 0.1627], ["N", 0.0, 0.5, 0.176], ["N", 0.1667, 0.8333, 0.176], ["N", 0.0, 0.0, 0.176], ["N", 0.1667, 0.3333, 0.176], ["N", 0.3333, 0.6667, 0.176], ["N", 0.3333, 0.1667, 0.176], ["N", 0.5, 0.5, 0.176], ["N", 0.6667, 0.8333, 0.176], ["N", 0.5, 0.0, 0.176], ["N", 0.6667, 0.3333, 0.176], ["N", 0.8333, 0.6667, 0.176], ["N", 0.8333, 0.1667, 0.176], ["Ga", 0.0, 0.5, 0.2169], ["Ga", 0.1667, 0.8333, 0.2169], ["Ga", 0.0, 0.0, 0.2169], ["Ga", 0.1667, 0.3333, 0.2169], ["Ga", 0.3333, 0.6667, 0.2169], ["Ga", 0.3333, 0.1667, 0.2169], ["Ga", 0.5, 0.5, 0.2169], ["Ga", 0.6667, 0.8333, 0.2169], ["Ga", 0.5, 0.0, 0.2169], ["Ga", 0.6667, 0.3333, 0.2169], ["Ga", 0.8333, 0.6667, 0.2169], ["Ga", 0.8333, 0.1667, 0.2169], ["N", 0.1667, 0.6667, 0.2302], ["N", 0.3333, 1.0, 0.2302], ["N", 0.1667, 0.1667, 0.2302], ["N", 0.3333, 0.5, 0.2302], ["N", 0.5, 0.8333, 0.2302], ["N", 0.5, 0.3333, 0.2302], ["N", 0.6667, 0.6667, 0.2302], ["N", 0.8333, 1.0, 0.2302], ["N", 0.6667, 0.1667, 0.2302], ["N", 0.8333, 0.5, 0.2302], ["N", 0.0, 0.8333, 0.2302], ["N", 1.0, 0.3333, 0.2302], ["H", 0.3333, 1.0, 0.2515], ["H", 0.1667, 0.1667, 0.2515], ["H", 0.3333, 0.5, 0.2515], ["H", 0.5, 0.8333, 0.2515], ["H", 0.6667, 0.6667, 0.2515], ["H", 0.6667, 0.1667, 0.2515], ["H", 0.8333, 0.5, 0.2515], ["H", 0.0, 0.8333, 0.2515], ["H", 1.0, 0.3333, 0.2515], ["Al", 0.0799, 0.1044, 0.8353], ["Al", 0.8029, 0.7479, 0.8544], ["O", 0.717, 0.5659, 0.8546], ["Al", 0.1776, 0.8167, 0.7062], ["Si", 0.3396, 0.6067, 0.797], ["Si", 0.4156, 0.1231, 0.7408], ["Si", 0.8108, 0.3879, 0.6468], ["N", 0.2005, 0.4417, 0.664], ["N", 0.1979, 0.8302, 0.9602], ["Si", 0.603, 0.4034, 0.8492], ["O", 0.8087, 0.6172, 0.7596], ["N", 0.2162, 0.8673, 0.8168], ["N", 0.3395, 0.1895, 0.7185], ["N", 0.8447, 0.4798, 0.9114], ["Si", 0.2372, 0.892, 0.7818], ["N", 0.4965, 0.5037, 0.959], ["Al", 0.6915, 0.1831, 0.8401], ["Al", 0.1336, 0.1695, 0.9492], ["N", 0.0008, 0.11, 0.9213], ["Si", 0.1779, 0.3936, 0.6987], ["O", 0.7554, 0.4213, 0.7156], ["N", 0.5829, 0.8476, 0.726], ["N", 0.39, 0.9743, 0.7211], ["N", 0.8123, 0.6234, 0.9602], ["N", 0.5205, 0.5202, 0.6283], ["N", 0.1684, 0.3479, 0.9601], ["Al", 0.4763, 0.1487, 0.636], ["Al", 0.4975, 0.1927, 0.7934], ["N", 0.002, 0.2264, 0.7769], ["N", 0.6709, 0.7954, 0.8406], ["Al", 0.9947, 0.2435, 0.7398], ["Al", 0.8189, 0.2987, 0.7092], ["N", 0.2182, 0.2509, 0.8156], ["N", 0.9427, 0.1746, 0.6568], ["N", 0.9806, 0.5078, 0.7594], ["O", 0.7226, 0.3352, 0.9617], ["O", 0.053, 0.6647, 0.867], ["N", 0.9573, 0.4065, 0.6274], ["O", 0.5231, 0.6639, 0.6772], ["N", 0.4834, 0.1407, 0.6736], ["Al", 0.6659, 0.4455, 0.7465], ["Si", 0.8656, 0.0013, 0.6454], ["N", 0.1683, 0.4771, 0.8013], ["N", 0.6444, 0.325, 0.6274], ["Al", 0.9836, 0.4396, 0.7968], ["N", 0.3995, 0.6263, 0.8712], ["N", 0.3924, 0.6308, 0.7632], ["Si", 0.1887, 0.6826, 0.947], ["Si", 0.8256, 0.5716, 0.6946], ["N", 0.0723, 0.8063, 0.7654], ["N", 0.4617, 0.9774, 0.6244], ["Si", 0.6918, 0.3323, 0.8996], ["O", 0.5632, 0.3447, 0.914], ["Si", 0.3922, 0.4783, 0.8814], ["Al", 0.2281, 0.9777, 0.9387], ["O", 0.2234, 0.695, 0.7256], ["N", 0.0382, 0.3831, 0.9041], ["Si", 0.5489, 0.8938, 0.6374], ["O", 0.6868, 0.1952, 0.9151], ["Si", 0.7258, 0.9643, 0.7441], ["O", 0.7294, 0.0694, 0.8593], ["Al", 0.6736, 0.6619, 0.954], ["O", 0.161, 0.7847, 0.6212], ["O", 0.0884, 0.9393, 0.7148], ["N", 0.0065, 0.0036, 0.6269], ["Si", 0.3693, 0.7469, 0.8912], ["N", 0.2813, 0.8491, 0.6729], ["N", 0.5495, 0.0208, 0.9598], ["N", 0.5071, 0.3975, 0.6767], ["O", 0.0006, 0.0174, 0.9674], ["N", 0.0174, 0.5218, 0.958], ["Si", 0.7802, 0.9571, 0.8546], ["N", 0.3803, 0.872, 0.7722], ["Si", 0.3877, 0.3713, 0.8253], ["Al", 0.4421, 0.3399, 0.9362], ["Al", 0.0442, 0.73, 0.8314], ["O", 0.5357, 0.4961, 0.74], ["O", 0.7964, 0.2934, 0.6734], ["Al", 0.6343, 0.8337, 0.6907], ["N", 0.6879, 0.8381, 0.9579], ["N", 0.5194, 0.3335, 0.8173], ["N", 0.3359, 0.4773, 0.7133], ["Al", 0.1812, 0.8161, 0.8869], ["Si", 0.0582, 0.5613, 0.7279], ["N", 0.4323, 0.7735, 0.8168], ["Si", 0.6904, 0.171, 0.9483], ["Si", 0.0571, 0.3329, 0.6433], ["N", 0.6883, 0.9914, 0.7784], ["N", 0.2023, 0.6813, 0.911], ["O", 0.9007, 0.0477, 0.8266], ["O", 0.3219, 0.0679, 0.7722], ["Si", 0.4011, 0.2281, 0.6844], ["N", 0.6653, 0.3032, 0.8643], ["O", 0.1509, 0.2857, 0.6216], ["N", 0.1447, 0.9359, 0.9054], ["O", 0.9697, 0.8341, 0.8388], ["Si", 0.3832, 0.4902, 0.747], ["Al", 0.531, 0.5379, 0.7015], ["Al", 0.8591, 0.0135, 0.9472], ["O", 0.8549, 0.9248, 0.7445], ["N", 0.3197, 0.1495, 0.6218], ["Si", 0.1647, 0.3252, 0.7903], ["Al", 0.0216, 0.5349, 0.8942], ["Al", 0.5196, 0.8462, 0.9478], ["O", 0.8348, 0.2659, 0.8139], ["N", 0.8134, 0.1344, 0.7245], ["Al", 0.4007, 0.7803, 0.7416], ["N", 0.4293, 0.5413, 0.8171], ["Si", 0.5252, 0.9311, 0.7928], ["Al", 0.0374, 0.232, 0.892], ["Al", 0.373, 0.8981, 0.8347], ["N", 0.389, 0.7224, 0.631], ["O", 0.728, 0.6355, 0.7037], ["N", 0.5312, 0.0621, 0.816], ["N", 0.7894, 0.5266, 0.659], ["Si", 0.1749, 0.1319, 0.6376], ["Si", 0.5005, 0.6898, 0.8376], ["Si", 0.6095, 0.455, 0.6473], ["N", 0.3042, 0.1661, 0.9535], ["N", 0.0365, 0.4038, 0.7152], ["N", 0.8133, 0.9283, 0.6778], ["O", 0.3563, 0.432, 0.914], ["Al", 0.0115, 0.3463, 0.9422], ["N", 0.846, 0.1778, 0.9585], ["N", 0.3367, 0.6711, 0.9598], ["O", 0.4965, 0.8062, 0.9131], ["N", 0.8482, 0.8979, 0.8799], ["O", 0.2789, 0.3528, 0.7653], ["N", 0.7053, 0.9247, 0.6247], ["N", 0.1117, 0.157, 0.8704], ["Al", 0.3974, 0.5658, 0.6507], ["N", 0.2238, 0.1473, 0.6717], ["Al", 0.9047, 0.1031, 0.6929], ["Al", 0.3331, 0.5057, 0.9483], ["Al", 0.8479, 0.1225, 0.798], ["Si", 0.2953, 0.8195, 0.6392], ["Si", 0.1703, 0.1093, 0.706], ["Si", 0.9521, 0.6323, 0.775], ["Si", 0.4343, 0.9817, 0.6869], ["Al", 0.0284, 0.9991, 0.8933], ["N", 0.5639, 0.254, 0.7573], ["O", 0.5542, 0.9311, 0.6719], ["N", 0.4392, 0.3895, 0.8612], ["N", 0.9953, 0.6508, 0.7066], ["N", 0.9504, 0.5818, 0.8084], ["N", 0.0857, 0.2025, 0.711], ["Al", 0.9485, 0.8339, 0.7419], ["N", 0.3513, 0.8614, 0.8714], ["Si", 0.8508, 0.5045, 0.9464]]}, "structure_after_r2scan": {"lattice_angstrom": [[9.567, 5.524, 0.0], [-9.567, 5.524, 0.0], [0.0, 0.0, 47.901]], "sites_fractional": [["Ga", 0.9941, 0.488, 0.5905], ["Ga", 0.1631, 0.8255, 0.5845], ["Ga", 0.998, 0.9984, 0.5875], ["Ga", 0.1648, 0.3258, 0.5838], ["Ga", 0.3367, 0.6691, 0.5888], ["Ga", 0.326, 0.1629, 0.5841], ["Ga", 0.4979, 0.4986, 0.59], ["Ga", 0.6701, 0.843, 0.5876], ["Ga", 0.4885, 0.9924, 0.5848], ["Ga", 0.6568, 0.3313, 0.5878], ["Ga", 0.8312, 0.6658, 0.5806], ["Ga", 0.8309, 0.1656, 0.582], ["N", 0.1627, 0.654, 0.5735], ["N", 0.3267, 0.9941, 0.5706], ["N", 0.1603, 0.1602, 0.5704], ["N", 0.3327, 0.5001, 0.5743], ["N", 0.4995, 0.8312, 0.5722], ["N", 0.4968, 0.3344, 0.5722], ["N", 0.6658, 0.671, 0.5738], ["N", 0.8354, 0.0014, 0.5716], ["N", 0.6614, 0.1646, 0.5737], ["N", 0.8309, 0.4963, 0.5744], ["N", 0.9986, 0.8317, 0.5724], ["N", 0.9987, 0.3308, 0.5718], ["Ga", 0.1666, 0.6636, 0.5327], ["Ga", 0.3325, 0.9995, 0.5309], ["Ga", 0.1658, 0.1656, 0.5309], ["Ga", 0.3342, 0.5012, 0.5328], ["Ga", 0.4995, 0.8324, 0.5319], ["Ga", 0.4996, 0.3342, 0.5321], ["Ga", 0.6646, 0.6671, 0.532], ["Ga", 0.834, 0.9994, 0.5312], ["Ga", 0.665, 0.1664, 0.5318], ["Ga", 0.8337, 0.498, 0.5321], ["Ga", 0.0014, 0.8349, 0.5312], ["Ga", 0.0009, 0.3342, 0.5313], ["N", 0.0, 0.5, 0.5182], ["N", 0.1667, 0.8333, 0.5182], ["N", 0.0, 0.0, 0.5182], ["N", 0.1667, 0.3333, 0.5182], ["N", 0.3333, 0.6667, 0.5182], ["N", 0.3333, 0.1667, 0.5182], ["N", 0.5, 0.5, 0.5182], ["N", 0.6667, 0.8333, 0.5182], ["N", 0.5, 0.0, 0.5182], ["N", 0.6667, 0.3333, 0.5182], ["N", 0.8333, 0.6667, 0.5182], ["N", 0.8333, 0.1667, 0.5182], ["Ga", 0.0, 0.5, 0.4773], ["Ga", 0.1667, 0.8333, 0.4773], ["Ga", 0.0, 0.0, 0.4773], ["Ga", 0.1667, 0.3333, 0.4773], ["Ga", 0.3333, 0.6667, 0.4773], ["Ga", 0.3333, 0.1667, 0.4773], ["Ga", 0.5, 0.5, 0.4773], ["Ga", 0.6667, 0.8333, 0.4773], ["Ga", 0.5, 0.0, 0.4773], ["Ga", 0.6667, 0.3333, 0.4773], ["Ga", 0.8333, 0.6667, 0.4773], ["Ga", 0.8333, 0.1667, 0.4773], ["N", 0.1667, 0.6667, 0.4639], ["N", 0.3333, 1.0, 0.4639], ["N", 0.1667, 0.1667, 0.4639], ["N", 0.3333, 0.5, 0.4639], ["N", 0.5, 0.8333, 0.4639], ["N", 0.5, 0.3333, 0.4639], ["N", 0.6667, 0.6667, 0.4639], ["N", 0.8333, 1.0, 0.4639], ["N", 0.6667, 0.1667, 0.4639], ["N", 0.8333, 0.5, 0.4639], ["N", 0.0, 0.8333, 0.4639], ["N", 1.0, 0.3333, 0.4639], ["Ga", 0.1667, 0.6667, 0.4231], ["Ga", 0.3333, 1.0, 0.4231], ["Ga", 0.1667, 0.1667, 0.4231], ["Ga", 0.3333, 0.5, 0.4231], ["Ga", 0.5, 0.8333, 0.4231], ["Ga", 0.5, 0.3333, 0.4231], ["Ga", 0.6667, 0.6667, 0.4231], ["Ga", 0.8333, 1.0, 0.4231], ["Ga", 0.6667, 0.1667, 0.4231], ["Ga", 0.8333, 0.5, 0.4231], ["Ga", 0.0, 0.8333, 0.4231], ["Ga", 1.0, 0.3333, 0.4231], ["N", 0.0, 0.5, 0.4097], ["N", 0.1667, 0.8333, 0.4097], ["N", 0.0, 0.0, 0.4097], ["N", 0.1667, 0.3333, 0.4097], ["N", 0.3333, 0.6667, 0.4097], ["N", 0.3333, 0.1667, 0.4097], ["N", 0.5, 0.5, 0.4097], ["N", 0.6667, 0.8333, 0.4097], ["N", 0.5, 0.0, 0.4097], ["N", 0.6667, 0.3333, 0.4097], ["N", 0.8333, 0.6667, 0.4097], ["N", 0.8333, 0.1667, 0.4097], ["Ga", 0.0, 0.5, 0.3689], ["Ga", 0.1667, 0.8333, 0.3689], ["Ga", 0.0, 0.0, 0.3689], ["Ga", 0.1667, 0.3333, 0.3689], ["Ga", 0.3333, 0.6667, 0.3689], ["Ga", 0.3333, 0.1667, 0.3689], ["Ga", 0.5, 0.5, 0.3689], ["Ga", 0.6667, 0.8333, 0.3689], ["Ga", 0.5, 0.0, 0.3689], ["Ga", 0.6667, 0.3333, 0.3689], ["Ga", 0.8333, 0.6667, 0.3689], ["Ga", 0.8333, 0.1667, 0.3689], ["N", 0.1667, 0.6667, 0.3555], ["N", 0.3333, 1.0, 0.3555], ["N", 0.1667, 0.1667, 0.3555], ["N", 0.3333, 0.5, 0.3555], ["N", 0.5, 0.8333, 0.3555], ["N", 0.5, 0.3333, 0.3555], ["N", 0.6667, 0.6667, 0.3555], ["N", 0.8333, 1.0, 0.3555], ["N", 0.6667, 0.1667, 0.3555], ["N", 0.8333, 0.5, 0.3555], ["N", 0.0, 0.8333, 0.3555], ["N", 1.0, 0.3333, 0.3555], ["H", 0.3333, 1.0, 0.3342], ["H", 0.1667, 0.1667, 0.3342], ["H", 0.3333, 0.5, 0.3342], ["H", 0.5, 0.8333, 0.3342], ["H", 0.6667, 0.6667, 0.3342], ["H", 0.6667, 0.1667, 0.3342], ["H", 0.8333, 0.5, 0.3342], ["H", 0.0, 0.8333, 0.3342], ["H", 1.0, 0.3333, 0.3342], ["Ga", 0.005, 0.5051, 0.9995], ["Ga", 0.1722, 0.8356, 0.999], ["Ga", 0.0005, 0.0003, 0.0044], ["Ga", 0.166, 0.3382, 0.0001], ["Ga", 0.3343, 0.6695, 0.0006], ["Ga", 0.3301, 0.1673, 0.9962], ["Ga", 0.4998, 0.4999, 0.9996], ["Ga", 0.6714, 0.8388, 0.9995], ["Ga", 0.5047, 0.0066, 0.9987], ["Ga", 0.6736, 0.3369, 0.0016], ["Ga", 0.838, 0.6654, 0.9991], ["Ga", 0.8363, 0.1714, 0.9996], ["N", 0.1689, 0.6688, 0.0141], ["N", 0.337, 0.0068, 0.0122], ["N", 0.171, 0.1723, 0.0135], ["N", 0.3355, 0.5024, 0.0136], ["N", 0.5027, 0.8367, 0.0128], ["N", 0.5009, 0.3321, 0.0113], ["N", 0.6694, 0.6688, 0.0125], ["N", 0.8327, 0.0039, 0.0144], ["N", 0.6703, 0.1702, 0.0141], ["N", 0.8384, 0.5021, 0.0141], ["N", 0.0026, 0.8321, 0.0134], ["N", 0.0006, 0.3373, 0.0135], ["Ga", 0.1667, 0.6669, 0.0543], ["Ga", 0.334, 0.0015, 0.0533], ["Ga", 0.1689, 0.1686, 0.0542], ["Ga", 0.3335, 0.5005, 0.0542], ["Ga", 0.5004, 0.834, 0.0538], ["Ga", 0.4992, 0.3323, 0.0534], ["Ga", 0.6673, 0.6672, 0.0537], ["Ga", 0.8321, 0.0006, 0.0547], ["Ga", 0.667, 0.1665, 0.0543], ["Ga", 0.8346, 0.5006, 0.0545], ["Ga", 0.0004, 0.8319, 0.0542], ["Ga", 0.9998, 0.3339, 0.0541], ["N", 0.0, 0.5, 0.0676], ["N", 0.1667, 0.8333, 0.0676], ["N", 0.0, 0.0, 0.0676], ["N", 0.1667, 0.3333, 0.0676], ["N", 0.3333, 0.6667, 0.0676], ["N", 0.3333, 0.1667, 0.0676], ["N", 0.5, 0.5, 0.0676], ["N", 0.6667, 0.8333, 0.0676], ["N", 0.5, 0.0, 0.0676], ["N", 0.6667, 0.3333, 0.0676], ["N", 0.8333, 0.6667, 0.0676], ["N", 0.8333, 0.1667, 0.0676], ["Ga", 0.0, 0.5, 0.1084], ["Ga", 0.1667, 0.8333, 0.1084], ["Ga", 0.0, 0.0, 0.1084], ["Ga", 0.1667, 0.3333, 0.1084], ["Ga", 0.3333, 0.6667, 0.1084], ["Ga", 0.3333, 0.1667, 0.1084], ["Ga", 0.5, 0.5, 0.1084], ["Ga", 0.6667, 0.8333, 0.1084], ["Ga", 0.5, 0.0, 0.1084], ["Ga", 0.6667, 0.3333, 0.1084], ["Ga", 0.8333, 0.6667, 0.1084], ["Ga", 0.8333, 0.1667, 0.1084], ["N", 0.1667, 0.6667, 0.1218], ["N", 0.3333, 1.0, 0.1218], ["N", 0.1667, 0.1667, 0.1218], ["N", 0.3333, 0.5, 0.1218], ["N", 0.5, 0.8333, 0.1218], ["N", 0.5, 0.3333, 0.1218], ["N", 0.6667, 0.6667, 0.1218], ["N", 0.8333, 1.0, 0.1218], ["N", 0.6667, 0.1667, 0.1218], ["N", 0.8333, 0.5, 0.1218], ["N", 0.0, 0.8333, 0.1218], ["N", 1.0, 0.3333, 0.1218], ["Ga", 0.1667, 0.6667, 0.1627], ["Ga", 0.3333, 1.0, 0.1627], ["Ga", 0.1667, 0.1667, 0.1627], ["Ga", 0.3333, 0.5, 0.1627], ["Ga", 0.5, 0.8333, 0.1627], ["Ga", 0.5, 0.3333, 0.1627], ["Ga", 0.6667, 0.6667, 0.1627], ["Ga", 0.8333, 1.0, 0.1627], ["Ga", 0.6667, 0.1667, 0.1627], ["Ga", 0.8333, 0.5, 0.1627], ["Ga", 0.0, 0.8333, 0.1627], ["Ga", 1.0, 0.3333, 0.1627], ["N", 0.0, 0.5, 0.176], ["N", 0.1667, 0.8333, 0.176], ["N", 0.0, 0.0, 0.176], ["N", 0.1667, 0.3333, 0.176], ["N", 0.3333, 0.6667, 0.176], ["N", 0.3333, 0.1667, 0.176], ["N", 0.5, 0.5, 0.176], ["N", 0.6667, 0.8333, 0.176], ["N", 0.5, 0.0, 0.176], ["N", 0.6667, 0.3333, 0.176], ["N", 0.8333, 0.6667, 0.176], ["N", 0.8333, 0.1667, 0.176], ["Ga", 0.0, 0.5, 0.2169], ["Ga", 0.1667, 0.8333, 0.2169], ["Ga", 0.0, 0.0, 0.2169], ["Ga", 0.1667, 0.3333, 0.2169], ["Ga", 0.3333, 0.6667, 0.2169], ["Ga", 0.3333, 0.1667, 0.2169], ["Ga", 0.5, 0.5, 0.2169], ["Ga", 0.6667, 0.8333, 0.2169], ["Ga", 0.5, 0.0, 0.2169], ["Ga", 0.6667, 0.3333, 0.2169], ["Ga", 0.8333, 0.6667, 0.2169], ["Ga", 0.8333, 0.1667, 0.2169], ["N", 0.1667, 0.6667, 0.2302], ["N", 0.3333, 1.0, 0.2302], ["N", 0.1667, 0.1667, 0.2302], ["N", 0.3333, 0.5, 0.2302], ["N", 0.5, 0.8333, 0.2302], ["N", 0.5, 0.3333, 0.2302], ["N", 0.6667, 0.6667, 0.2302], ["N", 0.8333, 1.0, 0.2302], ["N", 0.6667, 0.1667, 0.2302], ["N", 0.8333, 0.5, 0.2302], ["N", 0.0, 0.8333, 0.2302], ["N", 1.0, 0.3333, 0.2302], ["H", 0.3333, 1.0, 0.2515], ["H", 0.1667, 0.1667, 0.2515], ["H", 0.3333, 0.5, 0.2515], ["H", 0.5, 0.8333, 0.2515], ["H", 0.6667, 0.6667, 0.2515], ["H", 0.6667, 0.1667, 0.2515], ["H", 0.8333, 0.5, 0.2515], ["H", 0.0, 0.8333, 0.2515], ["H", 1.0, 0.3333, 0.2515], ["Al", 0.0578, 0.0752, 0.8347], ["Al", 0.7868, 0.7465, 0.8542], ["O", 0.7047, 0.5647, 0.8544], ["Al", 0.162, 0.8124, 0.7075], ["Si", 0.3183, 0.5959, 0.7978], ["Si", 0.3977, 0.1173, 0.7414], ["Si", 0.7964, 0.3825, 0.6474], ["N", 0.1851, 0.4353, 0.6645], ["N", 0.1911, 0.8295, 0.9602], ["Si", 0.5896, 0.4013, 0.849], ["O", 0.7954, 0.6164, 0.7593], ["N", 0.2019, 0.8683, 0.8175], ["N", 0.3213, 0.1829, 0.719], ["N", 0.8371, 0.4778, 0.9113], ["Si", 0.2219, 0.8885, 0.7823], ["N", 0.4911, 0.5049, 0.9589], ["Al", 0.6756, 0.1778, 0.8403], ["Al", 0.1266, 0.1701, 0.9482], ["N", 0.9927, 0.1149, 0.9209], ["Si", 0.1607, 0.3874, 0.6996], ["O", 0.7393, 0.4151, 0.7159], ["N", 0.5632, 0.8413, 0.7266], ["N", 0.3655, 0.9666, 0.7213], ["N", 0.8054, 0.6219, 0.96], ["N", 0.508, 0.515, 0.6286], ["N", 0.1619, 0.3479, 0.9598], ["Al", 0.4617, 0.1421, 0.6369], ["Al", 0.4819, 0.1872, 0.7936], ["N", 0.9848, 0.2108, 0.7772], ["N", 0.654, 0.7918, 0.8408], ["Al", 0.9766, 0.2352, 0.7405], ["Al", 0.804, 0.2931, 0.7099], ["N", 0.2002, 0.2363, 0.8161], ["N", 0.9294, 0.1674, 0.6571], ["N", 0.963, 0.5029, 0.7604], ["O", 0.7176, 0.3347, 0.9619], ["O", 0.0394, 0.6681, 0.8673], ["N", 0.9414, 0.3972, 0.6271], ["O", 0.5063, 0.6564, 0.6777], ["N", 0.466, 0.1325, 0.6743], ["Al", 0.6491, 0.4392, 0.747], ["Si", 0.851, 0.9946, 0.6459], ["N", 0.1473, 0.4649, 0.8025], ["N", 0.6306, 0.3183, 0.6279], ["Al", 0.9671, 0.4382, 0.7981], ["N", 0.3848, 0.6231, 0.8715], ["N", 0.3725, 0.6224, 0.7641], ["Si", 0.1808, 0.6816, 0.9468], ["Si", 0.8097, 0.5661, 0.6954], ["N", 0.0566, 0.8031, 0.7661], ["N", 0.4485, 0.9714, 0.6247], ["Si", 0.683, 0.3317, 0.8992], ["O", 0.5583, 0.3468, 0.9146], ["Si", 0.3791, 0.4757, 0.8813], ["Al", 0.2177, 0.9758, 0.9385], ["O", 0.2054, 0.6878, 0.7264], ["N", 0.0303, 0.3822, 0.9026], ["Si", 0.5351, 0.8872, 0.6381], ["O", 0.679, 0.1952, 0.9151], ["Si", 0.7072, 0.9561, 0.7446], ["O", 0.7122, 0.0657, 0.8605], ["Al", 0.668, 0.6611, 0.9522], ["O", 0.1488, 0.7795, 0.6212], ["O", 0.0696, 0.9322, 0.7153], ["N", 0.9929, 0.9988, 0.6269], ["Si", 0.3578, 0.7458, 0.8909], ["N", 0.2647, 0.8401, 0.6733], ["N", 0.5433, 0.0204, 0.9599], ["N", 0.4896, 0.3898, 0.6769], ["O", 0.9943, 0.0178, 0.9667], ["N", 0.0114, 0.521, 0.9579], ["Si", 0.7622, 0.9528, 0.8553], ["N", 0.3641, 0.8683, 0.7725], ["Si", 0.3685, 0.361, 0.8257], ["Al", 0.4343, 0.34, 0.9359], ["Al", 0.0304, 0.7336, 0.8314], ["O", 0.5182, 0.4892, 0.7407], ["O", 0.7848, 0.2889, 0.6738], ["Al", 0.6165, 0.8257, 0.6916], ["N", 0.6814, 0.8373, 0.9576], ["N", 0.5039, 0.3282, 0.8176], ["N", 0.3191, 0.4713, 0.714], ["Al", 0.1698, 0.8166, 0.8869], ["Si", 0.0405, 0.5553, 0.7289], ["N", 0.4128, 0.7658, 0.817], ["Si", 0.6839, 0.1708, 0.9481], ["Si", 0.0431, 0.3259, 0.644], ["N", 0.6712, 0.9843, 0.7789], ["N", 0.1913, 0.6797, 0.911], ["O", 0.8802, 0.0405, 0.8275], ["O", 0.3061, 0.0636, 0.7728], ["Si", 0.3837, 0.2205, 0.6852], ["N", 0.6533, 0.3018, 0.8643], ["O", 0.1375, 0.2811, 0.6216], ["N", 0.1271, 0.9304, 0.9063], ["O", 0.9607, 0.8473, 0.8383], ["Si", 0.3647, 0.483, 0.7479], ["Al", 0.5126, 0.5296, 0.7024], ["Al", 0.8518, 0.0134, 0.9463], ["O", 0.8336, 0.9134, 0.7443], ["N", 0.3066, 0.1446, 0.6223], ["Si", 0.1451, 0.3122, 0.7914], ["Al", 0.012, 0.5345, 0.8934], ["Al", 0.512, 0.8459, 0.9473], ["O", 0.8189, 0.2618, 0.8143], ["N", 0.7951, 0.1275, 0.7247], ["Al", 0.3821, 0.7704, 0.7427], ["N", 0.4094, 0.5327, 0.8181], ["Si", 0.5082, 0.9249, 0.7931], ["Al", 0.0279, 0.2303, 0.8899], ["Al", 0.3582, 0.8952, 0.8349], ["N", 0.3758, 0.7158, 0.6309], ["O", 0.7089, 0.6272, 0.7038], ["N", 0.5161, 0.0565, 0.8164], ["N", 0.7746, 0.5207, 0.6595], ["Si", 0.1607, 0.1253, 0.6383], ["Si", 0.4843, 0.6849, 0.8374], ["Si", 0.5955, 0.4496, 0.6482], ["N", 0.2965, 0.1652, 0.9535], ["N", 0.0188, 0.3975, 0.7159], ["N", 0.7949, 0.9211, 0.6779], ["O", 0.3497, 0.4315, 0.9144], ["Al", 0.0044, 0.342, 0.9406], ["N", 0.8388, 0.177, 0.9584], ["N", 0.3297, 0.671, 0.9597], ["O", 0.4849, 0.8052, 0.9129], ["N", 0.8277, 0.8893, 0.8811], ["O", 0.2608, 0.3459, 0.7662], ["N", 0.692, 0.9216, 0.6245], ["N", 0.0925, 0.1436, 0.8693], ["Al", 0.3813, 0.5573, 0.6516], ["N", 0.2069, 0.1394, 0.6723], ["Al", 0.8867, 0.0955, 0.6935], ["Al", 0.3265, 0.506, 0.9479], ["Al", 0.8305, 0.1157, 0.7986], ["Si", 0.2808, 0.8118, 0.6398], ["Si", 0.1518, 0.102, 0.7067], ["Si", 0.9367, 0.6294, 0.7757], ["Si", 0.4155, 0.9733, 0.6877], ["Al", 0.0109, 0.9936, 0.8933], ["N", 0.5478, 0.2478, 0.7574], ["O", 0.5376, 0.923, 0.6722], ["N", 0.4265, 0.3856, 0.8617], ["N", 0.979, 0.6462, 0.7074], ["N", 0.9347, 0.5824, 0.8093], ["N", 0.0677, 0.1962, 0.7112], ["Al", 0.9281, 0.8231, 0.7426], ["N", 0.3399, 0.8618, 0.8718], ["Si", 0.8451, 0.5037, 0.946]]}, "definitions": "The barrier for holes is the channel's valence edge less the insulator's, and that for electrons is the insulator's conduction edge less the channel's. By our own rule, the glass's valence edge passes over one filled level for every 20 anions, which in oxides usually puts it 0.2 to 0.7 eV under the highest, and with nitrogen can put it further. Its conduction edge passes over up to as many empty levels that are spread over fewer than ten atoms.", "run_times": ["r²SCAN and HSE06 on the channel's crystal (4 atoms): 11 s on 16 vCPUs (Intel Xeon).", "melt, quench and vibrations of the glass with PET-MAD, 6 runs (133 atoms): 2,702 to 4,675 s each on 4 vCPUs (AMD EPYC).", "r²SCAN relaxation of the glass in the DFT code, 6 runs (133 atoms): 99 to 335 s each on 16 vCPUs (AMD EPYC, Intel Xeon).", "levels of the glass in the DFT code, once with HSE06 and twice with dielectric-dependent PBE0, 6 runs (133 atoms): 157 to 650 s each on 16 vCPUs (AMD EPYC, Intel Xeon).", "melt and quench of the insulator on the channel with PET-MAD, 10 runs (317 atoms): 841 to 2,036 s each on 16 vCPUs (AMD EPYC).", "r²SCAN relaxation of the stack in the DFT code, 10 runs (407 atoms): 365 to 685 s each on 16 vCPUs (AMD EPYC, Intel Xeon)."]}